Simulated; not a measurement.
{"material": "amorphous Hf₀.₉Mg₀.₁O₁.₃₈N₀.₃₅ on SiGe", "family": "amorphous insulators on silicon, germanium and other cubic channels", "design": {"channel": "SiGe", "host": "Hf", "guest": "Mg", "share": 0.1, "nitrogen": 0.2}, "what": "one periodic stack of amorphous Hf₀.₉Mg₀.₁O₁.₃₈N₀.₃₅ and SiGe(001), with two interfaces", "formula": "Hf40Mg4Ge44N18O73Si44", "method": "A stack is periodic, with two abrupt interfaces on SiGe(001), and has no native oxide, interlayer, hydrogen or fixed charge. The insulator has just enough extra anions to take the electrons of the faces' cut bonds. The channel is an unstrained, ordered cell of eight atoms, and not a random alloy. The insulator was melted and quenched between the faces by the learned potential PET-MAD, with every mass set to 25 u, under restraints that keep the channel whole, its back bonds free of anions, the anions apart and the film unpolarised. Then r²SCAN relaxed it for up to about eight steps at one k-point, with the channel's inner planes held, and lined up the two sides by the potentials at their atoms. The insulator's edges are medians over 6 cells of the glass alone, which PET-MAD quenched and r²SCAN relaxed. They are from PBE0 with 1/ε∞ of exact exchange, in one snapshot of PET-MAD's zero-point and 300 K vibrations. The channel's edges are HSE06's at r²SCAN's lattice, with the valence edge raised as spin–orbit coupling raises r²SCAN's. The code is our DFT code, but for the channel's lattice and spin–orbit shift and the glass's ε∞, which are VASP's.", "check_against_measurements": {"summary": "This method failed its check, against internal photoemission from one group on 12 channels and photoemission from seven groups on silicon. Between channels, a change in the insulator's conduction edge over the channel's valence edge was 0.68 eV off (root mean square), where 0.5 was allowed and predicting no change gives 0.70. A change of insulator was 0.69 eV off for electrons, against 0.64, and 0.87 for holes, against 0.92. Without silica, both were about twice as far off as predicting no change. Against internal photoemission, the conduction edges of insulators other than silica lay 0.5 eV too low on silicon, on average, and 0.5 eV too high on germanium. Barriers for holes were 0.7 eV too high on average, and Al₂O₃'s and HfO₂'s on silicon 0.9 to 2.3 eV too high. Nine of the alloy channels weren't compared, SiGe among them. The channel's gap, which the barrier for electrons subtracts, is unchecked, as are the density, the permittivity and the bonds.", "properties": {}}, "caveats": ["The potential feels no long-range field, and it sets where the ions near the interface end up, and so the interface's dipole. Melting eight pairs again in r²SCAN moved their mean barriers by up to 0.7 eV, and the standard errors leave that out.", "A stack has a gap if r²SCAN gives it over 0.3 eV at its one k-point. The others are averaged in, and the mean is unsound if they are the majority.", "By our own rule, a cell is partly crystallised if its cations' strongest Bragg peak is over half a perfect crystal's. Glassy ones have 0.15 to 0.4 of it, and some lie between.", "The hybrid's gaps of these glasses can miss those of real films by about 2 eV either way. Silica's is 9.9 eV against a measured 8.9 (Afanas'ev and Stesmans, 2000)."], "this_stack": {"electron_barrier_ev": 1.286, "hole_barrier_ev": 2.59, "r2scan_gap_at_one_k_point_ev": 0.604}, "mean_of_all_stacks": {"electron_barrier_ev": 1.628, "hole_barrier_ev": 2.249, "percent_with_a_gap": 70.0}, "partly_crystallised": false, "strongest_bragg_peak_of_the_cations": 0.303, "mean_atom_of_the_channel_faces": {"bonds_to_insulator_anions": 1.938, "bonds_to_insulator_cations": 0.062, "bonds_along_the_face": 0.0, "share_with_under_four_bonds": 0.062}, "largest_force_left_ev_angstrom": 0.076, "quench_ps": 13.8, "structure_from_learned_potential": {"lattice_angstrom": [[11.106, 0.0, 0.0], [0.0, 11.106, 0.0], [0.0, 0.0, 30.97]], "sites_fractional": [["Si", 0.027, 0.0197, 0.4499], ["Ge", 0.2246, 0.2378, 0.4445], ["Si", 0.0138, 0.5227, 0.4536], ["Ge", 0.2353, 0.7021, 0.4494], ["Si", 0.536, 0.0212, 0.4526], ["Ge", 0.7455, 0.2176, 0.4528], ["Si", 0.5429, 0.5059, 0.4526], ["Ge", 0.7397, 0.7459, 0.4408], ["Si", 0.1096, 0.3812, 0.4036], ["Ge", 0.3915, 0.1304, 0.4075], ["Si", 0.1328, 0.8706, 0.4086], ["Ge", 0.3883, 0.6037, 0.4059], ["Si", 0.6371, 0.3684, 0.4065], ["Ge", 0.8877, 0.1208, 0.4029], ["Si", 0.6142, 0.8817, 0.4014], ["Ge", 0.8891, 0.6261, 0.4026], ["Si", 0.0006, 0.2517, 0.3579], ["Ge", 0.2547, 0.0021, 0.3622], ["Si", 0.0096, 0.7561, 0.3596], ["Ge", 0.2465, 0.496, 0.3593], ["Si", 0.5074, 0.2542, 0.3601], ["Ge", 0.7495, 0.0015, 0.3588], ["Si", 0.4983, 0.7455, 0.3596], ["Ge", 0.7526, 0.5007, 0.3599], ["Si", 0.1223, 0.125, 0.3138], ["Ge", 0.3778, 0.375, 0.3138], ["Si", 0.1223, 0.625, 0.3138], ["Ge", 0.3778, 0.875, 0.3138], ["Si", 0.6223, 0.125, 0.3138], ["Ge", 0.8778, 0.375, 0.3138], ["Si", 0.6223, 0.625, 0.3138], ["Ge", 0.8778, 0.875, 0.3138], ["Si", 0.0027, 0.0, 0.269], ["Ge", 0.2472, 0.25, 0.269], ["Si", 0.0027, 0.5, 0.269], ["Ge", 0.2472, 0.75, 0.269], ["Si", 0.5027, 0.0, 0.269], ["Ge", 0.7472, 0.25, 0.269], ["Si", 0.5027, 0.5, 0.269], ["Ge", 0.7472, 0.75, 0.269], ["Si", 0.1223, 0.375, 0.2241], ["Ge", 0.3778, 0.125, 0.2241], ["Si", 0.1223, 0.875, 0.2241], ["Ge", 0.3778, 0.625, 0.2241], ["Si", 0.6223, 0.375, 0.2241], ["Ge", 0.8778, 0.125, 0.2241], ["Si", 0.6223, 0.875, 0.2241], ["Ge", 0.8778, 0.625, 0.2241], ["Si", 0.0027, 0.25, 0.1793], ["Ge", 0.2472, 0.0, 0.1793], ["Si", 0.0027, 0.75, 0.1793], ["Ge", 0.2472, 0.5, 0.1793], ["Si", 0.5027, 0.25, 0.1793], ["Ge", 0.7472, 0.0, 0.1793], ["Si", 0.5027, 0.75, 0.1793], ["Ge", 0.7472, 0.5, 0.1793], ["Si", 0.1223, 0.125, 0.1345], ["Ge", 0.3778, 0.375, 0.1345], ["Si", 0.1223, 0.625, 0.1345], ["Ge", 0.3778, 0.875, 0.1345], ["Si", 0.6223, 0.125, 0.1345], ["Ge", 0.8778, 0.375, 0.1345], ["Si", 0.6223, 0.625, 0.1345], ["Ge", 0.8778, 0.875, 0.1345], ["Si", 0.0065, 0.0002, 0.0888], ["Ge", 0.2449, 0.2483, 0.0886], ["Si", 0.0032, 0.5056, 0.0911], ["Ge", 0.2488, 0.7482, 0.0851], ["Si", 0.5073, 0.9981, 0.0871], ["Ge", 0.7451, 0.2486, 0.0899], ["Si", 0.4906, 0.5123, 0.091], ["Ge", 0.7404, 0.7595, 0.0904], ["Si", 0.119, 0.3816, 0.0462], ["Ge", 0.3947, 0.1368, 0.0429], ["Si", 0.1122, 0.8661, 0.0401], ["Ge", 0.3861, 0.6321, 0.0362], ["Si", 0.6054, 0.3783, 0.0525], ["Ge", 0.8919, 0.1375, 0.0459], ["Si", 0.6274, 0.8779, 0.0379], ["Ge", 0.8795, 0.6397, 0.0505], ["Si", 0.9609, 0.3058, 0.0012], ["Ge", 0.2398, 0.0184, 0.01], ["Si", 0.9552, 0.7685, 0.9943], ["Ge", 0.2612, 0.4779, 0.9984], ["Si", 0.4838, 0.2988, 0.9964], ["Ge", 0.7773, 0.0101, 0.9991], ["Si", 0.5564, 0.7148, 0.9889], ["Ge", 0.7444, 0.5016, 0.017], ["Hf", 0.8293, 0.0376, 0.8948], ["Hf", 0.3703, 0.8567, 0.5311], ["O", 0.0411, 0.2341, 0.8466], ["O", 0.8371, 0.8433, 0.7464], ["O", 0.6088, 0.3824, 0.8799], ["Mg", 0.8318, 0.8315, 0.8166], ["Hf", 0.2229, 0.7589, 0.7937], ["Hf", 0.6083, 0.5548, 0.6744], ["O", 0.9091, 0.6015, 0.7493], ["Hf", 0.4086, 0.2548, 0.7591], ["Hf", 0.7228, 0.5226, 0.8631], ["O", 0.4585, 0.2006, 0.8602], ["Hf", 0.9117, 0.4674, 0.5542], ["Hf", 0.813, 0.0628, 0.525], ["O", 0.9109, 0.32, 0.7349], ["O", 0.8227, 0.2317, 0.5055], ["O", 0.4901, 0.4125, 0.7801], ["O", 0.6813, 0.0042, 0.5708], ["O", 0.0716, 0.3818, 0.5683], ["O", 0.9002, 0.9922, 0.8295], ["N", 0.0382, 0.7421, 0.8017], ["Hf", 0.5534, 0.3914, 0.5624], ["Hf", 0.1987, 0.4147, 0.8418], ["Hf", 0.7053, 0.7988, 0.7037], ["Hf", 0.0986, 0.0028, 0.5786], ["O", 0.4476, 0.9555, 0.4875], ["O", 0.213, 0.0769, 0.8741], ["O", 0.8746, 0.884, 0.9809], ["Hf", 0.3619, 0.0547, 0.8406], ["O", 0.4263, 0.5497, 0.6886], ["Hf", 0.9599, 0.5763, 0.8142], ["O", 0.5378, 0.4968, 0.6174], ["Hf", 0.9957, 0.7644, 0.7381], ["N", 0.9176, 0.0631, 0.5823], ["O", 0.0735, 0.9384, 0.7104], ["N", 0.1111, 0.621, 0.4771], ["O", 0.0556, 0.513, 0.871], ["O", 0.8288, 0.6666, 0.8476], ["Hf", 0.5245, 0.116, 0.5864], ["N", 0.4553, 0.9084, 0.8535], ["Hf", 0.735, 0.2886, 0.9342], ["O", 0.6035, 0.0126, 0.6452], ["O", 0.2413, 0.3099, 0.8945], ["O", 0.7741, 0.2042, 0.8737], ["O", 0.0737, 0.1312, 0.762], ["Hf", 0.5849, 0.8046, 0.8796], ["Hf", 0.4421, 0.5623, 0.81], ["O", 0.4442, 0.943, 0.5834], ["O", 0.7835, 0.6405, 0.6692], ["Mg", 0.9814, 0.0948, 0.7062], ["O", 0.4325, 0.2404, 0.5547], ["Hf", 0.2271, 0.0203, 0.7427], ["N", 0.0792, 0.4506, 0.6968], ["O", 0.6453, 0.2476, 0.5915], ["O", 0.0057, 0.0483, 0.9005], ["Hf", 0.8977, 0.4949, 0.6973], ["O", 0.733, 0.8899, 0.8941], ["O", 0.6111, 0.6627, 0.7298], ["Mg", 0.6231, 0.2426, 0.8388], ["O", 0.5558, 0.2128, 0.7164], ["O", 0.9119, 0.4659, 0.6291], ["O", 0.0631, 0.4321, 0.7928], ["O", 0.1938, 0.7544, 0.7306], ["O", 0.9463, 0.984, 0.492], ["Hf", 0.1285, 0.6992, 0.5412], ["O", 0.2957, 0.7136, 0.6532], ["O", 0.5912, 0.9281, 0.7277], ["O", 0.7177, 0.4205, 0.6988], ["N", 0.214, 0.949, 0.8029], ["Hf", 0.4842, 0.0536, 0.6956], ["O", 0.3477, 0.9226, 0.7023], ["N", 0.4252, 0.0721, 0.776], ["O", 0.738, 0.7454, 0.5856], ["Hf", 0.0729, 0.375, 0.6371], ["Mg", 0.8757, 0.2779, 0.8223], ["O", 0.2548, 0.3119, 0.7893], ["O", 0.7222, 0.4941, 0.5529], ["O", 0.6532, 0.6039, 0.9827], ["Hf", 0.3407, 0.5321, 0.6229], ["O", 0.8242, 0.4584, 0.9098], ["Hf", 0.512, 0.8866, 0.7872], ["N", 0.9565, 0.6382, 0.5618], ["Hf", 0.2505, 0.1769, 0.6463], ["Hf", 0.7356, 0.254, 0.7263], ["O", 0.5253, 0.7426, 0.552], ["Hf", 0.9967, 0.5093, 0.9325], ["Hf", 0.1001, 0.3235, 0.7431], ["O", 0.5284, 0.7647, 0.941], ["O", 0.8146, 0.127, 0.6869], ["Hf", 0.2549, 0.3248, 0.5548], ["N", 0.6556, 0.0903, 0.4764], ["O", 0.5678, 0.6291, 0.8532], ["O", 0.0121, 0.7069, 0.6744], ["O", 0.1283, 0.1176, 0.4647], ["N", 0.8359, 0.3891, 0.9873], ["N", 0.189, 0.8815, 0.5414], ["N", 0.5629, 0.2653, 0.9519], ["Hf", 0.414, 0.7284, 0.704], ["O", 0.1981, 0.1609, 0.5792], ["O", 0.2519, 0.3159, 0.4926], ["Hf", 0.8995, 0.7191, 0.6188], ["O", 0.8179, 0.4444, 0.8186], ["O", 0.1592, 0.5214, 0.9574], ["O", 0.3785, 0.4604, 0.5637], ["O", 0.4248, 0.1404, 0.6398], ["O", 0.0175, 0.308, 0.9501], ["O", 0.726, 0.222, 0.7878], ["Hf", 0.4321, 0.337, 0.9056], ["Hf", 0.5911, 0.8448, 0.6045], ["N", 0.3718, 0.3802, 0.9719], ["N", 0.4129, 0.7344, 0.7749], ["O", 0.7668, 0.7839, 0.4962], ["O", 0.929, 0.4612, 0.49], ["O", 0.3779, 0.4627, 0.8615], ["O", 0.042, 0.8361, 0.6092], ["O", 0.8065, 0.878, 0.6496], ["O", 0.2562, 0.5833, 0.8136], ["N", 0.2585, 0.3641, 0.6298], ["O", 0.9673, 0.6763, 0.954], ["O", 0.1891, 0.9973, 0.6369], ["O", 0.5342, 0.4472, 0.4999], ["O", 0.2143, 0.6129, 0.5859], ["O", 0.0703, 0.2134, 0.6677], ["Hf", 0.0657, 0.0579, 0.8304], ["O", 0.6319, 0.6248, 0.4637], ["Hf", 0.6781, 0.6634, 0.5314], ["N", 0.776, 0.1115, 0.9529], ["Hf", 0.1587, 0.8268, 0.6617], ["Hf", 0.7884, 0.046, 0.6277], ["O", 0.6569, 0.8334, 0.8146], ["O", 0.3123, 0.7072, 0.5016], ["Hf", 0.1208, 0.1836, 0.9163], ["N", 0.2933, 0.1816, 0.7131], ["N", 0.5542, 0.7529, 0.6583], ["O", 0.1809, 0.1098, 0.9695]]}, "structure_after_r2scan": {"lattice_angstrom": [[11.106, 0.0, 0.0], [0.0, 11.106, 0.0], [0.0, 0.0, 30.97]], "sites_fractional": [["Si", 0.0254, 0.0158, 0.449], ["Ge", 0.2212, 0.2354, 0.4429], ["Si", 0.0094, 0.5176, 0.4501], ["Ge", 0.2285, 0.6962, 0.4499], ["Si", 0.5281, 0.015, 0.4507], ["Ge", 0.7385, 0.2112, 0.4524], ["Si", 0.5393, 0.5018, 0.4516], ["Ge", 0.7335, 0.744, 0.4405], ["Si", 0.1094, 0.3776, 0.4021], ["Ge", 0.3878, 0.1295, 0.407], ["Si", 0.1308, 0.8657, 0.4091], ["Ge", 0.3849, 0.6038, 0.4065], ["Si", 0.6341, 0.3649, 0.4062], ["Ge", 0.8848, 0.1188, 0.4032], ["Si", 0.6103, 0.8773, 0.4005], ["Ge", 0.883, 0.6263, 0.4022], ["Si", 0.998, 0.2491, 0.3573], ["Ge", 0.2514, 0.999, 0.362], ["Si", 0.007, 0.7542, 0.3592], ["Ge", 0.2462, 0.4946, 0.3587], ["Si", 0.5047, 0.252, 0.3594], ["Ge", 0.7475, 0.9988, 0.3585], ["Si", 0.4951, 0.7428, 0.3588], ["Ge", 0.7496, 0.4981, 0.3593], ["Si", 0.1223, 0.125, 0.3138], ["Ge", 0.3778, 0.375, 0.3138], ["Si", 0.1223, 0.625, 0.3138], ["Ge", 0.3778, 0.875, 0.3138], ["Si", 0.6223, 0.125, 0.3138], ["Ge", 0.8778, 0.375, 0.3138], ["Si", 0.6223, 0.625, 0.3138], ["Ge", 0.8778, 0.875, 0.3138], ["Si", 0.0027, 0.0, 0.269], ["Ge", 0.2472, 0.25, 0.269], ["Si", 0.0027, 0.5, 0.269], ["Ge", 0.2472, 0.75, 0.269], ["Si", 0.5027, 0.0, 0.269], ["Ge", 0.7472, 0.25, 0.269], ["Si", 0.5027, 0.5, 0.269], ["Ge", 0.7472, 0.75, 0.269], ["Si", 0.1223, 0.375, 0.2241], ["Ge", 0.3778, 0.125, 0.2241], ["Si", 0.1223, 0.875, 0.2241], ["Ge", 0.3778, 0.625, 0.2241], ["Si", 0.6223, 0.375, 0.2241], ["Ge", 0.8778, 0.125, 0.2241], ["Si", 0.6223, 0.875, 0.2241], ["Ge", 0.8778, 0.625, 0.2241], ["Si", 0.0027, 0.25, 0.1793], ["Ge", 0.2472, 0.0, 0.1793], ["Si", 0.0027, 0.75, 0.1793], ["Ge", 0.2472, 0.5, 0.1793], ["Si", 0.5027, 0.25, 0.1793], ["Ge", 0.7472, 0.0, 0.1793], ["Si", 0.5027, 0.75, 0.1793], ["Ge", 0.7472, 0.5, 0.1793], ["Si", 0.1223, 0.125, 0.1345], ["Ge", 0.3778, 0.375, 0.1345], ["Si", 0.1223, 0.625, 0.1345], ["Ge", 0.3778, 0.875, 0.1345], ["Si", 0.6223, 0.125, 0.1345], ["Ge", 0.8778, 0.375, 0.1345], ["Si", 0.6223, 0.625, 0.1345], ["Ge", 0.8778, 0.875, 0.1345], ["Si", 0.0047, 0.0015, 0.0888], ["Ge", 0.2433, 0.2481, 0.0889], ["Si", 0.0035, 0.5047, 0.091], ["Ge", 0.2488, 0.7476, 0.0853], ["Si", 0.5051, 0.9986, 0.0869], ["Ge", 0.7445, 0.2489, 0.0901], ["Si", 0.4909, 0.5101, 0.0902], ["Ge", 0.7394, 0.7604, 0.0904], ["Si", 0.1157, 0.3771, 0.0456], ["Ge", 0.3939, 0.1381, 0.042], ["Si", 0.1079, 0.8626, 0.0399], ["Ge", 0.3815, 0.6275, 0.0352], ["Si", 0.6052, 0.3756, 0.0509], ["Ge", 0.887, 0.1355, 0.0451], ["Si", 0.6236, 0.8764, 0.0373], ["Ge", 0.8779, 0.638, 0.0507], ["Si", 0.9567, 0.3024, 0.0007], ["Ge", 0.2324, 0.021, 0.0121], ["Si", 0.9491, 0.7655, 0.9939], ["Ge", 0.2553, 0.4721, 0.9976], ["Si", 0.4806, 0.2975, 0.9949], ["Ge", 0.7734, 0.0059, 0.9991], ["Si", 0.5502, 0.7134, 0.9895], ["Ge", 0.7422, 0.5027, 0.0165], ["Hf", 0.8184, 0.03, 0.8945], ["Hf", 0.3644, 0.8479, 0.5289], ["O", 0.0297, 0.2252, 0.8465], ["O", 0.8235, 0.837, 0.7454], ["O", 0.5957, 0.3757, 0.8766], ["Mg", 0.8203, 0.8239, 0.8154], ["Hf", 0.21, 0.752, 0.7935], ["Hf", 0.5947, 0.5464, 0.6735], ["O", 0.8985, 0.5957, 0.7499], ["Hf", 0.3927, 0.2469, 0.7568], ["Hf", 0.7101, 0.5154, 0.8615], ["O", 0.4484, 0.1886, 0.8597], ["Hf", 0.8981, 0.4502, 0.5467], ["Hf", 0.804, 0.0517, 0.5235], ["O", 0.8977, 0.314, 0.7343], ["O", 0.8127, 0.2246, 0.5063], ["O", 0.4713, 0.4074, 0.7776], ["O", 0.671, 0.9985, 0.5697], ["O", 0.0525, 0.3672, 0.5669], ["O", 0.8852, 0.9862, 0.8291], ["N", 0.0247, 0.7375, 0.8016], ["Hf", 0.5402, 0.3856, 0.5604], ["Hf", 0.185, 0.406, 0.8421], ["Hf", 0.6945, 0.7901, 0.7021], ["Hf", 0.0863, 0.9926, 0.575], ["O", 0.4376, 0.9474, 0.4846], ["O", 0.2023, 0.0676, 0.8733], ["O", 0.8693, 0.8806, 0.9794], ["Hf", 0.3493, 0.045, 0.839], ["O", 0.411, 0.5433, 0.6863], ["Hf", 0.9501, 0.5697, 0.8153], ["O", 0.5268, 0.4903, 0.6159], ["Hf", 0.9832, 0.76, 0.7377], ["N", 0.9053, 0.0508, 0.5811], ["O", 0.0593, 0.932, 0.7085], ["N", 0.101, 0.6168, 0.4758], ["O", 0.0425, 0.5039, 0.8717], ["O", 0.8166, 0.6601, 0.8474], ["Hf", 0.5106, 0.1094, 0.5858], ["N", 0.4423, 0.8983, 0.8514], ["Hf", 0.7302, 0.2832, 0.9331], ["O", 0.5897, 0.0085, 0.6435], ["O", 0.2319, 0.2988, 0.8941], ["O", 0.7639, 0.1965, 0.8729], ["O", 0.0582, 0.1244, 0.7609], ["Hf", 0.5716, 0.7965, 0.879], ["Hf", 0.427, 0.5546, 0.8094], ["O", 0.4358, 0.9348, 0.5809], ["O", 0.7676, 0.6324, 0.6704], ["Mg", 0.9685, 0.0901, 0.7044], ["O", 0.4178, 0.2336, 0.5538], ["Hf", 0.2139, 0.0139, 0.7413], ["N", 0.0667, 0.4439, 0.6972], ["O", 0.6301, 0.2427, 0.5904], ["O", 0.996, 0.037, 0.8996], ["Hf", 0.8853, 0.4881, 0.6994], ["O", 0.7158, 0.8877, 0.8939], ["O", 0.5921, 0.6566, 0.7281], ["Mg", 0.6128, 0.2328, 0.8384], ["O", 0.5416, 0.2041, 0.7151], ["O", 0.9088, 0.4886, 0.6291], ["O", 0.0497, 0.423, 0.7929], ["O", 0.1802, 0.75, 0.7305], ["O", 0.9483, 0.9822, 0.4925], ["Hf", 0.1137, 0.6919, 0.5412], ["O", 0.2816, 0.7079, 0.6511], ["O", 0.575, 0.9177, 0.726], ["O", 0.7051, 0.4119, 0.6973], ["N", 0.199, 0.9434, 0.8017], ["Hf", 0.4727, 0.0447, 0.6935], ["O", 0.3321, 0.9186, 0.6997], ["N", 0.4073, 0.0639, 0.7736], ["O", 0.7314, 0.7322, 0.5872], ["Hf", 0.0607, 0.376, 0.6361], ["Mg", 0.8645, 0.2711, 0.821], ["O", 0.2421, 0.3032, 0.7897], ["O", 0.7108, 0.482, 0.5493], ["O", 0.6505, 0.6056, 0.9827], ["Hf", 0.3272, 0.524, 0.6216], ["O", 0.8112, 0.4527, 0.9082], ["Hf", 0.5017, 0.8753, 0.7859], ["N", 0.9353, 0.6244, 0.5546], ["Hf", 0.2311, 0.1681, 0.6441], ["Hf", 0.7226, 0.247, 0.7253], ["O", 0.5251, 0.7356, 0.5492], ["Hf", 0.9834, 0.5027, 0.9342], ["Hf", 0.0897, 0.3148, 0.7432], ["O", 0.518, 0.7594, 0.9411], ["O", 0.8005, 0.1209, 0.686], ["Hf", 0.2414, 0.3174, 0.5535], ["N", 0.6487, 0.0822, 0.4747], ["O", 0.5535, 0.6218, 0.8522], ["O", 0.9987, 0.7018, 0.6743], ["O", 0.128, 0.1132, 0.4628], ["N", 0.8401, 0.3963, 0.9855], ["N", 0.1827, 0.8718, 0.5395], ["N", 0.5585, 0.2621, 0.9501], ["Hf", 0.4008, 0.7217, 0.7023], ["O", 0.1854, 0.15, 0.5764], ["O", 0.2406, 0.3146, 0.4915], ["Hf", 0.8914, 0.688, 0.6167], ["O", 0.8069, 0.4382, 0.8174], ["O", 0.147, 0.5118, 0.9576], ["O", 0.3648, 0.4542, 0.5626], ["O", 0.4058, 0.1303, 0.6387], ["O", 0.0074, 0.2965, 0.9492], ["O", 0.713, 0.2155, 0.7867], ["Hf", 0.4222, 0.3291, 0.9038], ["Hf", 0.5834, 0.8365, 0.6028], ["N", 0.3672, 0.3769, 0.9708], ["N", 0.3982, 0.7264, 0.7736], ["O", 0.7579, 0.7898, 0.4954], ["O", 0.9227, 0.4481, 0.4842], ["O", 0.3645, 0.4545, 0.8608], ["O", 0.0334, 0.8101, 0.6037], ["O", 0.7879, 0.8706, 0.6487], ["O", 0.2412, 0.576, 0.8135], ["N", 0.243, 0.3558, 0.6282], ["O", 0.9601, 0.673, 0.9535], ["O", 0.1656, 0.9884, 0.6345], ["O", 0.5202, 0.4368, 0.4974], ["O", 0.1896, 0.5943, 0.5862], ["O", 0.0507, 0.2102, 0.6631], ["Hf", 0.0529, 0.0486, 0.8303], ["O", 0.6321, 0.6171, 0.4638], ["Hf", 0.6829, 0.6595, 0.5311], ["N", 0.7732, 0.1092, 0.9529], ["Hf", 0.1419, 0.8175, 0.6593], ["Hf", 0.7758, 0.0374, 0.6268], ["O", 0.6448, 0.8231, 0.8141], ["O", 0.3045, 0.6956, 0.5024], ["Hf", 0.1109, 0.1731, 0.9158], ["N", 0.2693, 0.1816, 0.712], ["N", 0.5402, 0.7471, 0.6564], ["O", 0.1729, 0.1044, 0.9698]]}, "definitions": "The barrier for holes is the channel's valence edge less the insulator's, and that for electrons is the insulator's conduction edge less the channel's. By our own rule, the glass's valence edge passes over one filled level for every 20 anions, which in oxides usually puts it 0.2 to 0.7 eV under the highest, and with nitrogen can put it further. Its conduction edge passes over up to as many empty levels that are spread over fewer than ten atoms.", "run_times": ["r²SCAN and HSE06 on the channel's crystal in our DFT code (8 atoms): 40 s on 16 vCPUs (AMD EPYC).", "melt, quench and vibrations of the glass with PET-MAD, 6 runs (109 atoms): 1,259 to 2,112 s each on 4 vCPUs (AMD EPYC, Intel Xeon).", "r²SCAN relaxation of the glass in our DFT code, 6 runs (109 atoms): 216 to 1,172 s each on 16 vCPUs (AMD EPYC, Intel Xeon).", "levels of the glass in our DFT code, once with HSE06 and twice with dielectric-dependent PBE0, 6 runs (109 atoms): 766 to 1,844 s each on 16 vCPUs (Intel Xeon).", "melt and quench of the insulator on the channel with PET-MAD, 10 runs (223 atoms): 515 to 1,084 s each on 16 vCPUs (AMD EPYC, Intel Xeon).", "r²SCAN relaxation of the stack in our DFT code, 10 runs (223 atoms): 177 to 612 s each on 16 vCPUs (AMD EPYC, Intel Xeon)."]}